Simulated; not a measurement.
{"formula": "Mg2Cu", "space_group": "Fddd", "property": "phonon-limited electrical resistivity", "method": {"name": "Harmonic phonons and their coupling to the electrons by linear response in r²SCAN, without spin–orbit coupling, and then the Boltzmann equation, whose result our own script scales to the converged plasma energy", "program": "dft", "known_error": "In our tests it gave 0.35 to 1.6 times the measured resistivities of 37 compounds, and typically 0.85 times."}, "notes": ["The mesh of phonons stands for a supercell 12 Å wide. The electrons' smearing of 0.4 eV, with which the phonons were calculated, can hide a weak charge-density wave. For the sums over the Fermi surface, the phonons and their coupling were interpolated onto a much denser mesh.", "The resistivity that is given without an axis is the inverse of the conductivity's mean over directions, the mean free path is a mean too, and the plasma energy a root mean square.", "In our tests on 20 superconductors, λ in r²SCAN was typically 1.5 times the value inferred from experiment."], "caution": "Some of these results are doubtful; see the notes after them.", "values": {"resistivity_300K_microohm_cm": 6.4, "resistivity_by_axis_300K_microohm_cm": {"a": 5.4, "b": 6.8, "c": 7.5}, "resistivity_rise_300K_percent_per_K": 0.37, "resistivity_77K_microohm_cm": 0.91, "resistivity_of_8nm_wire_along_best_of_three_axes_300K_microohm_cm": 18, "current_weighted_mean_free_path_300K_nm": 23, "drude_lifetime_300K_fs": 23, "electronic_thermal_conductivity_by_wiedemann_franz_300K_W_per_m_K": 110, "plasma_energy_eV": 5.7, "plasma_energy_by_axis_eV": {"a": 6.3, "b": 5.6, "c": 5.2}, "root_mean_square_fermi_speed_1e6_m_per_s": 0.9, "states_of_both_spins_at_fermi_level_per_eV_per_atom": 0.28, "electron_phonon_coupling_lambda": 0.19, "transport_electron_phonon_coupling": 0.19, "phonon_energy_below_which_half_of_the_transport_coupling_lies_meV": 18, "phonon_energy_below_which_half_of_the_resistivity_at_77K_lies_meV": 15}, "measured": ["Measured: resistivity 11.9 μΩ cm (298 K, printed as conductivity).", "Measured: resistivity 11.9 μΩ cm (298 K)."], "structure": {"origin_choice": 2, "cell": {"a": 5.221, "b": 8.96, "c": 18.2}, "sites": [["Mg", "16f", 0.125, 0.2909, 0.125], ["Mg", "16g", 0.125, 0.125, 0.5413], ["Cu", "16g", 0.125, 0.125, 0.2515]], "relaxed_in": "r²SCAN", "starting_structure": "a measured one from the Crystallography Open Database"}, "ground_state": {"method": "r²SCAN", "program": "dft", "energy_above_hull_meV_per_atom": 0, "magnetic_order": "none"}, "notes_on_the_results": {"notes": ["In μΩ cm, the resistivity is 1207 times the transport coupling, λ_tr, over the square of the plasma energy in eV, times 0.94 for how fully 300 K excites the phonons, and times 1.00 for the rest: the current favours the states that scatter least, and the bands change within kT of the Fermi level. The rise with temperature and the value at 77 K are by Ziman's formula, which at 77 K lay 10 to 80% above the full Boltzmann equation in our tests.", "The wire is a square one along a, the best of three directions at right angles, whose walls scatter every electron diffusely. Wires in other directions may differ: in our two tests on cubic metals, they gave up to 7% more in NiAl, and about twice as much in ReO₃.", "The mean free path isn't scaled to the converged plasma energy, and its convergence with the mesh for the Fermi surface wasn't checked. With an eighth of the points on the mesh for the Fermi surface, the resistivity comes out within 1%, and the wire's differs by 1%. The full mesh's density of states is within 3% of the converged one. The phonons' own mesh wasn't refined. The phonons were calculated directly at none of the wavevectors that would double the primitive cell, so an instability there could be missed."]}, "run_times": {"this_property": ["r²SCAN single point (12 atoms, 48 k-points): 10 s on 4 vCPUs (Intel Xeon).", "r²SCAN single point (12 atoms, 448 k-points): 9 s on 16 vCPUs (AMD EPYC).", "r²SCAN relaxation (12 atoms, 189 k-points, 4 steps): 7 s on 16 vCPUs (AMD EPYC).", "r²SCAN DFPT electron–phonon coupling with its ground state, Boltzmann resistivity and Eliashberg equations (12 atoms, 243 k-points, 9-point q-mesh, 4,608-point fine k- and q-mesh): 58 min on 60 vCPUs (Intel Xeon).", "Together these used 59 vCPU-hours."]}}